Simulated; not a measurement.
{"formula": "Ca3InAs2N", "space_group": "Immm", "property": "electronic permittivity and Born charges", "method": {"name": "HSE06 perturbation theory, with the ions held, on the structure from r²SCAN", "program": "dft", "known_error": "In our tests of HSE06 on 19 crystals without moments, the electronic permittivity was typically 2% from the measured one, and at worst 35% too low."}, "notes": ["HSE06, or a U, can also open a gap in a crystal that is really a metal, and an insulator's response then doesn't apply to it."], "caution": "Some of these results are doubtful; see the notes after them.", "structure": {"cell": {"a": 4.421, "b": 4.594, "c": 15.184}, "sites": [["Ca", "2a", 0, 0, 0], ["Ca", "4j", 0.5, 0, 0.335], ["In", "2c", 0.5, 0.5, 0], ["As", "4j", 0.5, 0, 0.1374], ["N", "2d", 0.5, 0, 0.5]], "relaxed_in": "r²SCAN", "starting_structure": "a calculated one from the Alexandria database"}, "values": {"electronic_permittivity": null, "refractive_index": null, "principal_refractive_indices": null, "birefringence": null, "reflectance_below_the_gap": null, "electronic_polarisability_Å3_per_formula_unit": null, "electronic_permittivity_tensor": null, "born_charges_e": null}, "ground_state": {"method": "r²SCAN", "program": "dft", "energy_above_hull_meV_per_atom": 43, "magnetic_order": "none"}, "notes_on_the_results": {"notes": ["No permittivity is given. The response's own run in HSE06 ended with no gap, or almost none. It had only one start, so its state needn't be the lowest.", "The crystal has no gap in r²SCAN, and a separate run found one of 0.08 eV in HSE06.", "The remaining notes are on the crystal's structure and ground state.", "The ground state's bands, in r²SCAN, touch or overlap only slightly, and that functional can close a real gap."]}, "run_times": {"this_property": ["HSE06 single point (7 atoms, 64 k-points): 19 s on 16 vCPUs (Intel Xeon)."]}}